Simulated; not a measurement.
{"formula": "Ni4Al", "space_group": "I4/m", "property": "Bader charges", "method": {"name": "r²SCAN, with Bader's analysis of the density", "program": "our DFT code", "known_error": "In our tests on over 100 crystals, our DFT code's and VASP's mean charges of an element differed by 0.01 e in the median, and by about 0.3 e at most, in perchlorates, where our DFT code's match a calculation with all the electrons."}, "notes": ["A Bader charge is not an oxidation state: in a salt it's usually smaller, and in an alloy it also counts how the atoms share the space.", "Our own script averages the atoms' charges, and gives any maximum of the density on a bond between two like atoms of a non-metal or metalloid to those atoms.", "Electrons between the atoms, as in an electride, count as an atom's unless the density has a maximum there."], "caution": "The crystal's structure or ground state is in some doubt; see the notes after the results.", "structure": {"cell": {"a": 5.55, "c": 3.546}, "sites": [["Ni", "8h", 0.197, 0.3998, 0], ["Al", "2a", 0, 0, 0]], "relaxed_in": "r²SCAN", "starting_structure": "a calculated one from the Alexandria database"}, "values": {"mean_charges_e": {"Ni": -0.51, "Al": 2.03}, "mean_basin_volumes_Å3": {"Ni": 12.4, "Al": 5.0}}, "ground_state": {"method": "r²SCAN", "program": "our DFT code", "energy_above_hull_meV_per_atom": 49, "magnetic_order": "ferromagnetic"}, "notes_on_the_results": {"notes": ["The remaining notes are on the crystal's structure and ground state.", "DFT often gives a metal weak moments that the real one lacks, so this one's may not be real."]}, "run_times": {"this_property": ["Our DFT code, r²SCAN single point with Bader charges (5 atoms, 2,048 k-points, spin-polarised): 76 s on 4 vCPUs (AMD EPYC)."]}}